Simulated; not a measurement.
{"fragment": "Al(CH3)2", "formula": "AlC2H6", "covered_by": "N(CH3)2*, 5 in the cell, or 3.6 a nm²", "face": "Al₃Ti(110)", "about": "Part of a network of reactions for the thermal atomic layer deposition of Al3Ti on itself. The slab was cut from the crystal at rev-vdW-DF2's lattice (a = 3.833, c = 8.610 Å), and is 8.1 Å thick, with its lowest 57% of atoms held and Al outermost. In rev-vdW-DF2 it had the lowest surface energy of 23 endings of 9 low-index faces that aren't polar, each in its smallest cell, at chemical potentials midway between those of the film's equilibria with its two neighbouring solids. In rev-vdW-DF2's tests of this slab with Cl, CO and an adatom, a finer k-mesh than the energies' moved an energy of adsorption by up to 0.03 eV (1.9%), a wider cell (where the site was the same) by 0.007 eV (0.5%), and more held layers by 0.07 eV (4.5%), where the percentages are of those energies' mean size.", "method": "Plane-wave PAW DFT in our DFT code. rev-vdW-DF2 made the structures and vibrations, from starts that learned potentials proposed, and r²SCAN+rVV10, optB88-vdW and RPBE are single points on those structures. optB88-vdW is close kin to rev-vdW-DF2, so their agreement shows little. RPBE has no dispersion, so it binds large fragments too weakly, to the slab and to each other. A star marks what is adsorbed. Energies are electronic, with no zero-point energy unless they say so. PET-MAD ran with D3 dispersion. The slab is Al66Ti18, with its lowest 48 atoms held, in a cell of 1.40 nm² by 25 Å, with a dipole correction. Its k-mesh is 2×2 shifted for structures and 3×3 shifted for energies, which are extrapolated from a Gaussian smearing of 0.2 eV. Each energy had a search for lower electronic states. rev-vdW-DF2's also tested for a magnet, and the other methods have spin only where it found one. In a bond or a structure the slab's atoms are marked (s) and the layer's (l), and z is from the slab's highest atom under the layer alone. Atoms count as bonded within 1.22 times the sum of their covalent radii plus 0.1 Å, and hollows of different stacking aren't told apart. Wavenumbers are with the slab held still, so by the reduced mass the stretch of a bond to one of its atoms is too low, by up to about half where that atom is much the lighter. The layer is held still too, so the stretch of a heavy atom's bond to one of its light atoms can be several times too low. The layer's copies are spectators, and whatever the equation names is added to them. Every structure has that same count, which stay whole on the slab but are arranged anew, and its energy is taken against the layer alone, as its own search arranged it, which needn't be the lowest way. What is added can squeeze the spectators into the rest of a small cell, which can cost more than on a wide face at this coverage. Only a metal atom that is added, bare or in a complex, may bond to spectators, and not if one of its ligands is their like. Any other bond to one counts as another species, and so as another step. Whether such a layer would form, or last at a process's temperature, isn't tested here.", "the_layer_alone_in_rev-vdW-DF2": {"copies_by_their_bonds": {"N to 2 Al": 5}}, "known_errors": ["Against 9 binding energies of H, O and small molecules on Ru, Rh and Ir, derived from measurements, the mean absolute error was 0.33 eV (29% of the mean size) in rev-vdW-DF2, 0.49 (43%) in r²SCAN+rVV10, 0.33 (29%) in optB88-vdW and 0.29 (25%) in RPBE. In rev-vdW-DF2, all of them were too strong. RPBE's error is mostly that of NH₃ and two alkanes, which it binds too weakly or not at all. In rev-vdW-DF2, 7 differences between them of over 0.2 eV (0.61 on average) were 25% off, and 100% had the right sign. So rev-vdW-DF2 missed our pass mark (0.2 eV and 25%, with differences under 50% off and 85% right in sign). Trends between faces are barely tested. No measured case had a halogen, a precursor or a large ligand, or was on Mo or a compound.", "In all 26 whole reactions that were checked against tabulated enthalpies (of metal halides, carbonyls and RuO₄), all four methods put the way from the gaseous precursor to the film too far uphill, by a mean 1.6 to 1.9 eV a molecule (47% to 57% of the mean size). Their spread doesn't show this error, and how it's shared among the steps is unknown.", "That check is of clean faces. Among spectators only two values were checked, water's binding among O on Ru and CO's barrier to burning among O on Rh (with 0.44 of a layer, against the measured 0.5), and the mean absolute error was 0.18 eV (20% of the mean size) in rev-vdW-DF2, 0.33 (37%) in r²SCAN+rVV10, 0.18 (21%) in optB88-vdW and 0.27 (30%) in RPBE. These are too few for a pass.", "A lower arrangement may exist. A fragment that is no step's reactant has seldom had such a start.", "Of 161 random states and tops on covered faces, a search twice as long from another seed found one lower by over 0.1 eV for 29 (18%), by 1.12 eV at most, and only a higher one for 25. It found one for 1 of the 2 that had none.", "In 14 random cases with no spin in the narrower cells, VASP's r²SCAN+rVV10 gave the saddles' heights over their two ends within 0.008 eV of this program's on average (1.0% of their mean size), and 0.04 eV at worst."], "search": "The learned potential PET-MAD relaxed 68 starts, and then 32 changes to the lowest. Some were set aside, as it broke up (10 starts). Another learned potential relaxed the lowest again. DFT relaxed 5 of the proposed structures.", "reaction": "Al(solid) + 2 CH4(g) → Al(CH3)2* + H2(g)", "its_energy_eV": {"covered": {"rev-vdW-DF2": 0.91, "r²SCAN+rVV10": 0.89, "optB88-vdW": 0.71, "RPBE": 1.96, "range": "1.25 eV, 112% of their mean size (0.20 eV without RPBE)", "signs": "agree"}, "clean": {"rev-vdW-DF2": 0.46, "r²SCAN+rVV10": 0.5, "optB88-vdW": 0.34, "RPBE": 1.04}}, "rise_from_the_clean_face_eV": {"rev-vdW-DF2": 0.45, "r²SCAN+rVV10": 0.39, "optB88-vdW": 0.37, "RPBE": 0.91, "range": "0.54 eV, 102% of their mean size (0.08 eV without RPBE)", "signs": "agree"}, "in_rev-vdW-DF2": {"bonded": "Al to 3 Al and 1 Ti; C to 1 Al; Al to a spectator's N", "bonded_on_the_clean_face": "Al to 4 Al and 1 Ti", "bonds_to_the_slab_Å": {"Al1–Al(s)": [2.64, 2.83, 3.12], "Al1–Ti(s)": [2.88], "C6–Al(s)": [2.3]}, "own_bonds_Å": {"Al1–C2": 2.0, "C2–H3": 1.1, "C2–H4": 1.11, "C2–H5": 1.11, "Al1–C6": 2.16, "C6–H7": 1.1, "C6–H8": 1.1, "C6–H9": 1.1}, "bader_charge_e": -0.01, "bader_charges_e": {"Al1": 1.56, "C2": -0.68, "H3": -0.02, "H4": -0.03, "H5": -0.03, "C6": -0.83, "H7": -0.0, "H8": 0.01, "H9": 0.0}, "work_function_eV": {"the_layer_alone": 3.06, "with_it": 3.36}, "wavenumbers_cm-1": "113 134 146 169 181 222 269 295 313 405 511 583 616 646 665 1164 1173 1387 1392 1401 1407 2895 2932 2951 2997 3007 3043", "to_the_nearest_spectators_Å": ["Al1–N(l) 2.00", "H9–H(l) 1.85", "H7–H(l) 1.99"], "structure_Å": "Al1 0.00 0.00 1.48; C2 0.23 -1.35 2.94; H3 -0.52 -2.16 2.91; H4 1.22 -1.82 2.87; H5 0.16 -0.88 3.94; C6 1.63 1.25 2.13; H7 2.06 2.26 2.16; H8 1.18 1.14 3.13; H9 2.45 0.53 2.06; Ti(s) -0.28 -0.29 -1.37; Al(s) 1.14 1.84 -0.04; Al(s) 1.08 -2.41 -0.18; Al(s) -1.66 1.83 0.11; N(l) -1.42 1.29 2.04; H(l) 4.11 0.67 2.88; H(l) 2.44 4.12 1.56"}, "doubts": ["Some of these results are doubtful; see the notes after them."], "notes_on_the_results": {"doubts": ["In rev-vdW-DF2 1 of 5 starts of Al(CH3)2* didn't stay as they were. The lowest of those became Al(CH3)* + CH3*, 0.15 eV above the given state, which may be short-lived.", "In rev-vdW-DF2 4 of 6 starts of Al(CH3)2* on the clean face didn't stay as they were. The lowest of those became Al(CH3)* + CH3*, 0.07 eV below the given state, which may be short-lived."]}, "run_times": ["a search for a fragment's layers with the learned potential PET-MAD (174 atoms): 5,195 s on 16 vCPUs (AMD EPYC).", "anneals by molecular dynamics, and relaxations with a learned potential, and not DFT (129 atoms): 114 s on one shared H100.", "relaxations with a learned potential, and not DFT, 2 runs (129 to 138 atoms): 2 s each on one shared H100.", "rev-vdW-DF2 relaxation of a slab in our DFT code, 10 runs (129 to 138 atoms): 82 to 332 s each on 16 vCPUs (AMD EPYC, Intel Xeon).", "rev-vdW-DF2 single point on a slab in our DFT code, with a search for lower electronic states, 3 runs (129 to 138 atoms): 26 to 311 s each on 16 vCPUs (AMD EPYC, Intel Xeon).", "a search for a fragment's poses with the learned potential PET-MAD (93 atoms): 332 s on 16 vCPUs (AMD EPYC).", "a search for a fragment's poses among spectators with the learned potential PET-MAD (138 atoms): 577 s on 16 vCPUs (AMD EPYC).", "r²SCAN+rVV10 single point on a slab in our DFT code, with a search for lower electronic states, 2 runs (129 to 138 atoms): 111 to 182 s each on 16 vCPUs (AMD EPYC).", "optB88-vdW single point on a slab in our DFT code, with a search for lower electronic states, 2 runs (129 to 138 atoms): 73 to 90 s each on 16 vCPUs (AMD EPYC).", "RPBE single point on a slab in our DFT code, with a search for lower electronic states, 2 runs (129 to 138 atoms): 36 to 43 s each on 16 vCPUs (AMD EPYC).", "rev-vdW-DF2 force constants of an adsorbate by finite differences in our DFT code, 2 runs (138 atoms): 407 to 450 s each on 16 vCPUs (AMD EPYC, Intel Xeon)."]}